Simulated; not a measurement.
{"material": "amorphous SiO₂/largely crystalline HfO₂ with an oxide layer of 75% V and 25% Mg", "family": "dipole layers between amorphous silica and largely crystalline hafnia", "design": {"dopant": "Mg", "codopant": "V", "share": 75}, "added_cations_1e14_per_cm2": {"Mg": 1.81, "V": 5.44}, "method": "Learned potentials made this structure. NEP89 quenched the two films, and PET-MAD relaxed them, and then, with every mass set to 25 u, melted the middle of the stack at 5000 K, held it at 3200 K for 4.5 ps, cooled it to 1400 K in 9 ps and then to 100 K, and relaxed it. r²SCAN at 500 eV (PAW, Γ point, dipole correction) then relaxed it for up to 12 steps, towards 0.12 eV/Å. Atoms tagged 0 stayed where the potentials put them, and those tagged 2 moved as one body. The undoped stacks' and crystalline oxides' values were calculated beforehand in the DFT code, with the same PAW files. A threshold shift is the vacuum step of a blank, which is the same stack with a layer of HfO₂, less this stack's.", "check_against_measurements": "This method missed its check: for six elements, differences between mean shifts were 0.32 V off, where 0.25 was allowed and predicting no change gives 0.44. That supports a large change's direction, and not its size. The other quantities are unchecked. No measured shift was compared for V.", "limits": "There is no silicon channel, gate metal or fixed charge, and the layer was put at the interface by hand. The potentials have no explicit long-range electrostatics. PET-MAD's energies favour large dipoles more than r²SCAN's do, so it probably exaggerates differences between layers. The slab's free faces can set its gap. The melt's height is fixed by an assumed volume for each oxide, which the added thickness mostly repeats.", "note": "This is one small glass. Its step scatters from glass to glass by 0.6 to 1.2 V, depending on the layer, so only the mean of many is a prediction. A state's shares are as the DFT code divides it among the atoms, and another division would give other shares.", "zero_of_the_shifts": "The blank only adds HfO₂ to HfO₂, which should shift nothing, yet its vacuum step lies 0.26 ± 0.05 V from that of the stack with no layer, for an unknown cause. So the zero of these shifts is unsure by about that much, and those from the blank were mostly more negative than the measured ones. This layer's mean shift is negative from the blank and positive from the stack with no layer, so the calculation doesn't show which way it moves a threshold.", "threshold_shift_of_all_cells_V": {"mean": -0.154, "standard_error": 0.07, "cells": 122, "mean_from_the_stack_with_no_layer": 0.121}, "r2SCAN": {"vacuum_step_hafnia_less_silica_eV": -1.292, "slab_gap_eV": 2.276, "highest_filled_state_shares": {"O": 0.95, "Si": 0.0, "Hf": 0.03, "V": 0.02, "Mg": 0.0}, "lowest_empty_state_shares": {"O": 0.27, "Si": 0.02, "Hf": 0.01, "V": 0.7, "Mg": 0.0}, "threshold_shift_V": -0.003, "largest_force_left_eV_per_angstrom": 0.116, "dopants": {"Mg": {"effective_coordination_number": 4.4, "oxygen_bond_angstrom": 2.028, "share_of_its_oxygens_on_Si": 0.33, "share_of_its_oxygens_on_Hf": 0.33}, "V": {"effective_coordination_number": 3.64, "oxygen_bond_angstrom": 1.709, "share_of_its_oxygens_on_Si": 0.26, "share_of_its_oxygens_on_Hf": 0.52}}, "Si_O_Si_bridges": 42, "oxygens_on_one_Si": 12, "O_O_bonds": 0}, "structure_from_the_learned_potentials": {"cell_angstrom": [10.5, 10.5, 30.0], "elements": "O O Si O O O O Si O O O Si O O O Si O Si Si O O O O O O O Si O Si Si O O O Si O O Si O Si O Si O O O O Si O O Si O Si O O O O Si O O Si O O Si Si O O Si Si O Si Si O O O O Hf O O O O O O O O O Hf Hf O Hf Hf O O Hf O Hf O O O Hf O Hf Hf O O O O O O Hf Hf O O O Hf Hf O O Hf O Hf O O Hf O O O Hf O O O O Hf Hf O Hf O O O Hf O O O O Hf Hf V O O O O O O O O V O Mg O O O V O V V O O Mg O V O", "tags": "1000100110000110010010110010011010101111100110011111001110000100111100112212111222122212111221121121212122212211121212112222122111122211211121211111111111111111111111111", "positions_angstrom": [[6.304, 8.931, 10.173], [10.329, 9.98, 5.714], [3.38, 1.358, 6.418], [6.757, 5.049, 8.611], [0.887, 9.33, 10.148], [6.169, 8.656, 5.914], [4.841, 9.188, 8.097], [0.664, 6.09, 13.902], [4.919, 6.501, 13.11], [3.032, 5.545, 5.489], [8.821, 7.913, 5.79], [7.364, 7.682, 6.458], [7.902, 3.769, 6.642], [10.139, 6.444, 12.668], [2.177, 6.247, 13.318], [0.332, 0.782, 6.533], [10.494, 8.426, 7.823], [4.174, 2.092, 9.398], [10.331, 9.633, 8.912], [9.469, 2.91, 8.639], [8.149, 8.191, 19.701], [4.723, 3.605, 9.239], [5.615, 5.398, 10.897], [5.12, 0.82, 9.832], [10.488, 4.592, 6.934], [1.016, 7.548, 5.524], [10.118, 3.718, 9.901], [3.54, 8.05, 6.152], [9.413, 3.357, 7.078], [3.619, 6.122, 14.039], [1.728, 0.608, 11.862], [0.295, 0.471, 8.136], [0.283, 2.449, 10.644], [10.304, 8.426, 6.192], [8.525, 8.839, 16.192], [1.853, 0.997, 6.097], [2.058, 9.585, 11.249], [9.506, 6.767, 17.639], [5.182, 3.848, 14.63], [7.588, 6.018, 12.532], [1.694, 2.133, 11.328], [9.912, 2.078, 6.21], [6.963, 6.157, 6.154], [7.0, 3.167, 10.589], [0.836, 4.685, 9.407], [3.625, 4.202, 6.256], [1.872, 6.428, 7.655], [0.596, 6.755, 15.357], [7.737, 8.386, 9.563], [3.533, 9.379, 10.532], [6.099, 4.235, 9.856], [8.526, 7.29, 10.51], [3.558, 1.579, 8.024], [3.666, 2.724, 5.566], [3.75, 4.498, 14.303], [4.93, 9.694, 9.66], [1.725, 3.051, 12.666], [4.324, 0.111, 5.95], [2.386, 6.914, 6.171], [5.187, 4.408, 6.623], [7.48, 7.823, 8.057], [8.919, 6.151, 11.617], [4.714, 9.126, 6.495], [2.556, 3.998, 7.479], [1.873, 8.958, 12.76], [8.137, 10.256, 16.892], [6.041, 5.567, 12.428], [2.978, 2.325, 10.448], [6.7, 4.818, 7.0], [1.29, 4.928, 7.891], [9.256, 4.716, 10.869], [8.802, 9.632, 9.449], [6.351, 5.626, 24.446], [1.101, 8.38, 22.686], [2.947, 3.367, 18.683], [1.092, 5.652, 22.494], [2.742, 4.987, 17.027], [6.272, 1.56, 20.753], [7.436, 10.146, 18.379], [4.605, 8.381, 22.674], [4.603, 0.406, 22.489], [6.351, 0.375, 24.442], [1.095, 4.397, 18.86], [2.848, 5.627, 24.44], [9.853, 9.499, 22.983], [8.099, 1.662, 24.079], [2.876, 4.494, 20.765], [8.1, 6.911, 24.076], [1.107, 0.579, 20.318], [8.26, 2.178, 19.835], [8.395, 5.478, 19.58], [4.601, 1.664, 24.073], [4.599, 3.13, 22.684], [4.494, 0.665, 20.316], [6.279, 9.648, 20.829], [9.85, 8.064, 24.511], [1.465, 9.985, 18.571], [7.979, 0.258, 20.349], [6.348, 8.067, 24.498], [4.526, 5.827, 20.391], [4.6, 6.916, 24.068], [1.421, 6.976, 18.599], [6.348, 2.816, 24.507], [6.207, 6.931, 20.539], [1.096, 3.127, 22.683], [9.848, 5.622, 24.446], [8.107, 8.376, 22.686], [0.752, 5.673, 17.084], [9.846, 4.246, 22.976], [9.847, 2.814, 24.504], [5.792, 4.624, 15.928], [6.88, 0.221, 15.955], [6.165, 8.379, 19.109], [2.847, 4.248, 22.976], [9.847, 10.13, 20.814], [2.854, 8.066, 24.497], [2.757, 8.44, 19.205], [9.854, 0.374, 24.455], [9.576, 3.538, 19.068], [3.419, 0.248, 14.097], [2.848, 2.816, 24.503], [2.854, 9.499, 22.972], [8.106, 0.4, 22.498], [4.602, 5.651, 22.49], [4.592, 4.674, 18.706], [1.099, 1.663, 24.075], [2.855, 0.375, 24.44], [9.523, 2.646, 12.995], [4.494, 9.685, 18.923], [2.771, 1.808, 20.166], [0.941, 0.771, 17.034], [6.351, 4.248, 22.978], [8.097, 3.123, 22.683], [1.098, 6.913, 24.075], [10.008, 6.974, 20.941], [1.604, 9.778, 15.678], [8.098, 5.651, 22.494], [1.151, 5.777, 20.41], [7.004, 1.079, 13.202], [2.755, 9.767, 20.83], [1.096, 0.404, 22.494], [0.236, 1.793, 18.978], [6.357, 9.499, 22.972], [4.556, 5.891, 17.002], [0.42, 2.879, 13.81], [0.875, 1.437, 14.721], [6.597, 7.135, 17.448], [7.304, 3.596, 18.209], [3.85, 6.905, 15.428], [6.116, 4.208, 20.76], [7.782, 2.701, 15.125], [9.43, 0.694, 16.879], [5.114, 2.259, 14.877], [6.412, 2.977, 19.56], [6.101, 4.106, 13.252], [7.592, 2.738, 12.314], [8.151, 6.03, 15.5], [9.798, 4.188, 17.127], [0.416, 4.497, 14.431], [6.71, 1.485, 14.778], [10.17, 4.244, 20.877], [1.919, 10.299, 14.08], [8.221, 7.175, 16.672], [2.857, 7.074, 20.712], [4.354, 7.22, 18.619], [7.892, 4.213, 16.38], [4.921, 2.211, 18.89], [8.353, 6.73, 20.621], [2.322, 2.138, 17.268]]}, "structure_after_r2SCAN": {"cell_angstrom": [10.5, 10.5, 30.0], "elements": "O O Si O O O O Si O O O Si O O O Si O Si Si O O O O O O O Si O Si Si O O O Si O O Si O Si O Si O O O O Si O O Si O Si O O O O Si O O Si O O Si Si O O Si Si O Si Si O O O O Hf O O O O O O O O O Hf Hf O Hf Hf O O Hf O Hf O O O Hf O Hf Hf O O O O O O Hf Hf O O O Hf Hf O O Hf O Hf O O Hf O O O Hf O O O O Hf Hf O Hf O O O Hf O O O O Hf Hf V O O O O O O O O V O Mg O O O V O V V O O Mg O V O", "tags": "1000100110000110010010110010011010101111100110011111001110000100111100112212111222122212111221121121212122212211121212112222122111122211211121211111111111111111111111111", "positions_angstrom": [[6.311, 8.941, 10.171], [10.329, 9.98, 5.714], [3.38, 1.358, 6.418], [6.757, 5.049, 8.611], [0.899, 9.318, 10.105], [6.169, 8.656, 5.914], [4.841, 9.188, 8.097], [0.491, 6.017, 13.905], [4.758, 6.489, 13.046], [3.032, 5.545, 5.489], [8.821, 7.913, 5.79], [7.364, 7.682, 6.458], [7.902, 3.769, 6.642], [9.99, 6.38, 12.675], [1.985, 6.212, 13.3], [0.332, 0.782, 6.533], [10.494, 8.426, 7.823], [4.173, 2.095, 9.4], [10.331, 9.633, 8.912], [9.469, 2.91, 8.639], [7.714, 7.688, 19.528], [4.723, 3.605, 9.239], [5.513, 5.444, 10.827], [5.123, 0.824, 9.823], [10.488, 4.592, 6.934], [1.016, 7.548, 5.524], [10.118, 3.712, 9.9], [3.54, 8.05, 6.152], [9.413, 3.357, 7.078], [3.456, 6.067, 13.95], [1.75, 0.552, 11.841], [0.295, 0.471, 8.136], [0.3, 2.441, 10.635], [10.304, 8.426, 6.192], [7.946, 8.422, 15.863], [1.853, 0.997, 6.097], [2.073, 9.546, 11.189], [9.042, 6.369, 17.384], [4.944, 3.646, 14.375], [7.456, 6.022, 12.451], [1.693, 2.094, 11.339], [9.912, 2.078, 6.21], [6.963, 6.157, 6.154], [6.964, 3.215, 10.636], [0.838, 4.676, 9.407], [3.625, 4.202, 6.256], [1.872, 6.428, 7.655], [0.294, 6.653, 15.349], [7.735, 8.396, 9.555], [3.551, 9.369, 10.503], [6.078, 4.258, 9.856], [8.503, 7.283, 10.483], [3.558, 1.579, 8.024], [3.666, 2.724, 5.566], [3.568, 4.427, 14.113], [4.946, 9.7, 9.649], [1.65, 2.95, 12.721], [4.324, 0.111, 5.95], [2.386, 6.914, 6.171], [5.187, 4.408, 6.623], [7.48, 7.823, 8.057], [8.816, 6.118, 11.58], [4.714, 9.126, 6.495], [2.556, 3.998, 7.479], [1.825, 8.841, 12.638], [7.66, 9.83, 16.63], [5.91, 5.577, 12.368], [2.991, 2.321, 10.479], [6.7, 4.818, 7.0], [1.29, 4.928, 7.891], [9.222, 4.709, 10.828], [8.804, 9.641, 9.454], [5.921, 5.002, 24.228], [0.671, 7.756, 22.467], [2.469, 2.767, 18.623], [0.663, 5.029, 22.276], [2.25, 4.632, 16.674], [5.916, 0.951, 20.597], [6.967, 9.601, 18.113], [4.175, 7.758, 22.455], [4.174, -0.217, 22.27], [5.921, -0.248, 24.223], [0.681, 3.893, 18.626], [2.419, 5.004, 24.222], [9.424, 8.876, 22.765], [7.669, 1.039, 23.86], [2.416, 3.903, 20.581], [7.67, 6.288, 23.857], [0.697, -0.012, 20.129], [7.893, 1.524, 19.588], [7.998, 4.97, 19.312], [4.171, 1.041, 23.854], [4.17, 2.507, 22.465], [4.125, 0.056, 20.124], [5.821, 9.056, 20.604], [9.421, 7.441, 24.292], [1.066, 9.456, 18.359], [7.577, -0.394, 20.119], [5.919, 7.444, 24.279], [4.086, 5.252, 20.186], [4.171, 6.293, 23.849], [0.94, 6.466, 18.44], [5.919, 2.193, 24.289], [5.786, 6.335, 20.299], [0.667, 2.504, 22.464], [9.418, 4.999, 24.228], [7.677, 7.753, 22.467], [0.303, 5.225, 16.847], [9.416, 3.623, 22.757], [9.418, 2.191, 24.285], [5.439, 4.147, 15.838], [6.492, 0.007, 15.705], [5.73, 7.808, 18.868], [2.417, 3.624, 22.757], [9.448, 9.539, 20.588], [2.424, 7.443, 24.278], [2.327, 7.871, 18.994], [9.424, -0.249, 24.236], [9.145, 2.978, 18.847], [3.253, -0.024, 14.233], [2.418, 2.192, 24.284], [2.424, 8.876, 22.754], [7.676, -0.223, 22.279], [4.172, 5.028, 22.272], [4.025, 4.108, 18.499], [0.669, 1.04, 23.856], [2.425, -0.248, 24.221], [9.445, 2.596, 12.949], [4.068, 9.115, 18.703], [2.392, 1.212, 20.014], [0.531, 0.298, 16.895], [5.921, 3.625, 22.759], [7.667, 2.5, 22.465], [0.668, 6.29, 23.856], [9.556, 6.409, 20.789], [1.21, 9.46, 15.447], [7.668, 5.028, 22.276], [0.7, 5.228, 20.207], [6.819, 0.799, 12.89], [2.33, 9.173, 20.618], [0.666, -0.219, 22.276], [-0.109, 1.279, 18.804], [5.927, 8.876, 22.754], [4.063, 5.358, 16.81], [0.312, 2.766, 13.819], [0.658, 1.251, 14.615], [6.211, 6.616, 17.233], [6.942, 3.012, 18.043], [3.654, 6.726, 15.396], [5.696, 3.599, 20.517], [7.411, 2.437, 14.764], [9.01, 0.197, 16.692], [4.805, 2.046, 14.317], [6.054, 2.332, 19.386], [5.953, 4.099, 13.141], [7.49, 2.658, 12.361], [7.753, 5.545, 15.257], [9.366, 3.704, 16.922], [0.288, 4.405, 14.483], [6.365, 1.182, 14.423], [9.72, 3.668, 20.646], [1.752, 10.12, 13.981], [7.777, 6.742, 16.388], [2.428, 6.488, 20.506], [3.93, 6.648, 18.434], [7.468, 3.773, 16.242], [4.557, 1.633, 18.735], [7.913, 6.182, 20.399], [1.944, 1.633, 17.112]]}, "run_times": ["melt and quench of 2 cells with the learned potential PET-MAD, 64 runs (169 atoms): 4,422 to 5,879 s each on 4 vCPUs (AMD EPYC).", "r²SCAN relaxation, 128 runs (169 atoms): 109 to 1,428 s each on 16 vCPUs (AMD EPYC, Intel Xeon).", "HSE06 single point, 4 runs (169 atoms): 686 to 1,022 s each on 16 vCPUs (AMD EPYC)."]}